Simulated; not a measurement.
{"formula": "KAl2VO6", "space_group": "C2/c", "property": "band gap", "method": {"name": "HSE06, without phonons or spin–orbit coupling, but for the values that name the coupling", "program": "dft"}, "notes": ["HSE06's band edges were sought on its k-mesh, at points where the ground state's bands lie at or near their edges, and where its own levels pointed to a narrower gap. So a place that symmetry doesn't fix is usually taken from those bands, and is only rough.", "Coordinates of k are in the reciprocal axes of the conventional cell."], "values": {"band_gap_eV": 4.61, "gap_type": "indirect", "valence_top_at": "near k = (0.35, 0.02, −0.27)", "conduction_bottom_at": "zone-boundary point k = (0, 1, 0)", "least_direct_gap_eV": 4.64, "least_direct_gap_at": "zone-boundary point k = (0, 1, 0)", "band_gap_with_spin_orbit_eV": 4.61}, "structure": {"cell": {"a": 8.626, "b": 11.386, "c": 5.99, "beta": 112.55}, "sites": [["K", "4e", 0, 0.1012, 0.25], ["Al", "8f", 0.1219, 0.4284, 0.1517], ["V", "4e", 0, 0.7982, 0.25], ["O", "8f", 0.0732, 0.2826, 0.0085], ["O", "8f", 0.1195, 0.4569, 0.4472], ["O", "8f", 0.1502, 0.1075, 0.7344]], "relaxed_in": "r²SCAN", "starting_structure": "a calculated one from the Alexandria database"}, "ground_state": {"method": "r²SCAN", "program": "dft", "energy_above_hull_meV_per_atom": 60, "band_gap_eV": 3.37, "magnetic_order": "none"}, "notes_on_the_results": {"notes": ["Spin–orbit coupling doesn't change the gap in r²SCAN on this structure, and so is taken not to change HSE06's."], "on_the_method": {"known_error": "In our tests on 35 oxides of early transition metals to which it gave over 4 eV, HSE06's gap was always wider than the measured one, mostly an edge of absorption, by 1.0 eV on average."}}, "run_times": {"this_property": ["HSE06 single point with band energies (20 atoms, 24 k-points, bands at 5 k-points): 10 s on 16 vCPUs (AMD EPYC).", "r²SCAN+SOC single point with band energies (20 atoms, 36 k-points, with a search for the band edges over many further k-points): 14 s on 16 vCPUs (Intel Xeon).", "Together these used 6.4 vCPU-minutes.", "Of these, the runs added for a study of the band edges with spin–orbit coupling (methods run: r²SCAN+SOC) used 3.7 vCPU-minutes.", "A calculation may also rest on runs that weren't added for it."]}}